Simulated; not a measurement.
{"formula": "AgTaO3", "space_group": "Cmcm", "property": "lattice thermal conductivity", "of": {"temperature_K": 300}, "method": {"name": "harmonic phonons by finite displacements in r²SCAN", "program": "Our DFT code for the forces and phonopy 4.13 for the interpolation, with our own scripts for the force constants and sums", "known_error": "In our tests of r²SCAN, 11 of 136 crystals with a measured structure had an imaginary mode, and in 7 crystals whose lowest mode was at 20i to 73i cm⁻¹, VASP's lay within 9 cm⁻¹ of it."}, "notes": ["The values leave out spin–orbit coupling.", "The remaining notes are on the crystal's structure and ground state.", "r²SCAN puts Cu's and Ag's filled d levels too high, so such a compound's gap is typically 0.8 to 1.5 eV too narrow, and can close."], "caution": "Some of these results are doubtful; see the notes after them.", "structure": {"cell": {"a": 7.813, "b": 7.874, "c": 7.878}, "sites": [["Ag", "4c", 0, 0.0039, 0.25], ["Ag", "4c", 0, 0.5056, 0.25], ["Ta", "8d", 0.25, 0.25, 0], ["O", "8e", 0.2136, 0, 0], ["O", "8f", 0, 0.2845, 0.0337], ["O", "8g", 0.216, 0.7445, 0.25]], "relaxed_in": "r²SCAN", "starting_structure": "a calculated one from the Open Quantum Materials Database"}, "values": {"conductivity_W_per_m_K": null}, "ground_state": {"method": "r²SCAN", "program": "our DFT code", "energy_above_hull_meV_per_atom": 0, "magnetic_order": "none"}, "notes_on_the_results": {"notes": ["No conductivity was calculated, since the Boltzmann equation needs every phonon to be real.", "There are imaginary modes at 2 of the 6 wavevectors that were calculated. The lowest calculated mode is 37i cm⁻¹ at Γ. It has 94% of its kinetic energy on O. O moves furthest. So the crystal would distort at 0 K, unless zero-point motion prevents it. Heat can make such a structure stable, which harmonic phonons can't show."]}, "run_times": {"this_property": ["Our DFT code, r²SCAN single point (20 atoms, 128 k-points): 27 s on 4 vCPUs (AMD EPYC).", "Our DFT code, r²SCAN single point, 82 runs: from 17 s (20 atoms, 128 k-points) to 68 s (40 atoms, 64 k-points) on 16 vCPUs (AMD EPYC), summing to 56 min.", "Our DFT code, r²SCAN DFPT permittivity and Born charges with their ground state (20 atoms, 72 k-points, further k-points of its own for the field's response): 38 s on 16 vCPUs (AMD EPYC).", "phonopy, phonon spectrum and thermal properties from given force constants (20 atoms): 4 s on 4 vCPUs (AMD EPYC).", "phonopy, phonon density of states from given force constants (20 atoms): 2 s on 4 vCPUs (AMD EPYC).", "Together these used 15 vCPU-hours."]}}